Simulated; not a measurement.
{"formula": "Rb3PaU3Te8", "space_group": "R-3m", "property": "Bader charges", "method": {"name": "r²SCAN+rVV10, with Bader's analysis of the density", "program": "our DFT code", "known_error": "In our tests on over 100 crystals, our DFT code's and VASP's mean charges of an element differed by 0.01 e in the median, and by about 0.3 e at most, in perchlorates, where our DFT code's match a calculation with all the electrons."}, "notes": ["Sites are numbered by element in the order of the structure's list, and are given only where an element's atoms differ by 0.05 e or more.", "A Bader charge is not an oxidation state: in a salt it's usually smaller, and in an alloy it also counts how the atoms share the space.", "Our own script averages the atoms' charges, and gives any maximum of the density on a bond between two like atoms of a non-metal or metalloid to those atoms.", "The values leave out spin–orbit coupling.", "The remaining notes are on the crystal's structure and ground state.", "Few compounds of Pa have been made, so a missing competing phase is likelier than usual.", "A partly filled 5f shell has several states in r²SCAN, and a calculation can end in one that is up to 0.1 eV per atom above the lowest, with another gap and another ranking of the magnetic orders.", "The ground state's moments on protactinium and uranium are the spins alone, without the orbital moments that spin–orbit coupling brings. The real moments on protactinium and uranium, and their order, may be quite different, or they may vanish.", "r²SCAN+rVV10 can choose the wrong magnetic order, or give one to a crystal that really has none."], "caution": "The crystal's structure or ground state is in some doubt; see the notes after the results.", "structure": {"cell": {"a": 9.101, "c": 25.687}, "sites": [["Rb", "9d", 0.5, 0, 0.5], ["Pa", "3a", 0, 0, 0], ["U", "9e", 0.5, 0, 0], ["Te", "6c", 0, 0, 0.2641], ["Te", "18h", 0.1641, 0.8359, 0.0679]], "relaxed_in": "r²SCAN+rVV10", "starting_structure": "a calculated one from the Alexandria database"}, "values": {"mean_charges_e": {"Rb": 0.79, "Pa": 1.91, "U": 1.72, "Te": -1.18}, "charges_of_unlike_sites_e": {"Te1": -1.24, "Te2": -1.16}, "mean_basin_volumes_Å3": {"Rb": 30.4, "Pa": 23.8, "U": 24.6, "Te": 50.5}}, "ground_state": {"method": "r²SCAN+rVV10", "program": "our DFT code", "energy_above_hull_meV_per_atom": 14, "magnetic_order": "ferrimagnetic", "kind_of_order_is_decided_in_this_method": false}, "notes_on_the_results": {"notes": ["The basins leave out 4% of the cell, where the density is under 0.001 electrons per bohr³.", "The remaining notes are on the crystal's structure and ground state.", "The magnetic order is undecided, since the lowest states are too close to rank with confidence.", "Spin–orbit coupling, which is left out, splits the 5f bands of protactinium and uranium, and may change the band gap markedly.", "In r²SCAN+rVV10, a gap as narrow as this crystal's is often half the real one, or less."]}, "run_times": {"this_property": ["Our DFT code, r²SCAN+rVV10 single point with Bader charges, with its SCF unconverged (15 atoms, 196 k-points, spin-polarised): 21 min on 16 vCPUs (Intel Xeon).", "Our DFT code, r²SCAN+rVV10 single point with Bader charges (15 atoms, 196 k-points, spin-polarised): 1.7 h on 32 vCPUs (Intel Xeon).", "Together these used 60 vCPU-hours."]}}